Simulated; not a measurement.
{"formula": "SrBeUN3", "space_group": "P2_1/m", "property": "altermagnetism and spin splitting", "method": {"name": "r²SCAN", "program": "dft", "known_error": "Its classing of a given order agreed with a second analysis for all 137 antiferromagnets in our tests, so it is as sure as the calculated order and structure."}, "notes": ["The values leave out spin–orbit coupling.", "The remaining notes are on the crystal's structure and ground state.", "A partly filled 5f shell has several states in r²SCAN, and a calculation can end in one that is up to 0.1 eV per atom above the lowest, with another gap and another ranking of the magnetic orders. In our tests against measurement, r²SCAN bound U₂N₃ too strongly, by 0.12 to 0.15 eV per atom, though it had UN's formation energy right.", "The moments on uranium are the spins alone, without the orbital moment, which opposes the spin and is usually as large or larger. The real moments on uranium, and their order, may be quite different, or they may vanish.", "r²SCAN puts the filled 5f levels of uranium too high and the empty ones too low, so the real gap may be much wider than r²SCAN's.", "With spin–orbit coupling a gap in r²SCAN is usually too narrow, so it needn't be nearer the real one than the gap without.", "r²SCAN can choose the wrong magnetic order, or give one to a crystal that really has none."], "values": {"is_altermagnet": false, "largest_spin_moment_within_a_sphere_μB": 0.9}, "structure": {"cell": {"a": 7.117, "b": 3.43, "c": 7.331, "beta": 103.44}, "sites": [["Sr", "2e", 0.2315, 0.25, 0.1871], ["Be", "2e", 0.5986, 0.25, 0.0681], ["U", "2e", 0.1756, 0.25, 0.6696], ["N", "2e", 0.4766, 0.25, 0.8437], ["N", "2e", 0.8432, 0.25, 0.1344], ["N", "2e", 0.8543, 0.25, 0.5458]], "relaxed_in": "r²SCAN", "starting_structure": "a calculated one from the Alexandria database"}, "ground_state": {"method": "r²SCAN", "program": "dft", "energy_above_hull_meV_per_atom": 35, "magnetic_order": "antiferromagnetic"}, "notes_on_the_results": {"notes": ["In the calculated order, spins are opposed in all of the U–U pairs at 3.43 Å and in half at 3.53 Å. The real crystal's pattern can be another.", "It isn't an altermagnet, since a translation takes one spin's atoms to the other's, which makes the two spins' bands the same at every k-point. None of the orders that were searched is one."]}}